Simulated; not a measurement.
{"formula": "Pd8Au2B", "space_group": "Imm2", "property": "plasma frequency and Fermi velocity", "method": {"name": "r²SCAN", "program": "The DFT code and BoltzTraP2 26.3.1", "known_error": "In our tests on 28 metals, its plasma frequencies missed the measured ones by 13% in the median and were mostly too high, most of all in the magnets Fe and FeSn, at 1.7 and 2.6 times the measured."}, "notes": ["BoltzTraP2 interpolated the bands from 4098 irreducible k-points. The sums over the Fermi surface are at 300 K, without spin–orbit coupling. The plasma frequency is Drude's, unscreened. All electrons are taken to have one mean free path λ, which isn't calculated. Correlations that make electrons heavier are left out."], "values": {"plasma_frequency_eV": 4.06, "rms_fermi_velocity_1e5_m_per_s": 3.9, "resistivity_times_mean_free_path_1e-16_ohm_m2": 13.5, "lowest_plasma_frequency_eV": 3.33, "highest_plasma_frequency_eV": 4.84, "resistivity_times_mean_free_path_along_best_axis_1e-16_ohm_m2": 9.38, "resistivity_times_mean_free_path_along_worst_axis_1e-16_ohm_m2": 18.1}, "structure": {"cell": {"a": 5.508, "b": 12.652, "c": 4.706}, "sites": [["Pd", "4c", 0.2514, 0, 0], ["Pd", "4d", 0, 0.1905, 0.0009], ["Pd", "8e", 0.2498, 0.1126, 0.5044], ["Au", "4d", 0, 0.3084, 0.5018], ["B", "2a", 0, 0, 0.3386]], "relaxed_in": "r²SCAN", "starting_structure": "a calculated one from the Alexandria database"}, "ground_state": {"method": "r²SCAN", "program": "dft", "energy_above_hull_meV_per_atom": 48, "magnetic_order": "none"}, "notes_on_the_results": {"notes": ["The plasma frequency is 4.84 eV along a, 3.86 along b and 3.33 along c, with a root mean square of 4.06. On their own k-mesh, these sums have 0.62 states per eV and atom at the Fermi level.", "The resistivity times λ is 9.38 × 10⁻¹⁶ Ω m² along a, 16.3 along b and 18.1 along c, with a harmonic mean of 13.5."]}, "run_times": {"this_property": ["r²SCAN single point with band energies, 14 runs (11 atoms, 320 k-points): from 20 s (bands at 93 k-points) to 2.2 min (bands at 728 k-points) on 16 vCPUs, summing to 12 min.", "BoltzTraP2, band interpolation and Boltzmann transport, 4 runs (11 atoms, 11 bands): from 6 s (210 irreducible k-points) to 15 s (1,455 irreducible k-points) on 4 vCPUs (AMD EPYC), summing to 36 s.", "BoltzTraP2, band interpolation and Boltzmann transport (11 atoms, 11 bands, 4,098 irreducible k-points): 59 s on 32 vCPUs (AMD EPYC).", "Together these used 3.9 vCPU-hours."]}}